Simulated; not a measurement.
{"formula": "Ti3SiN2", "space_group": "P6_3/mmc", "property": "optical response and colour of a metal", "method": {"name": "r²SCAN", "program": "dft", "known_error": "In our tests on 21 metals, its reflectance near 633 nm missed the measured one by 4 percentage points in the median, but by 19 to 28 in copper, TiN and AuAl₂, and in an earlier test by 38 in VN."}, "notes": ["The spectrum is that of independent particles, without local fields or spin–orbit coupling. The free electrons' damping isn't calculated, but taken as 0.1 eV. The transitions between bands are smeared by 0.1 eV, and their lifetimes, which would smooth peaks and dips, are left out.", "A reflectance is a flat surface's at normal incidence, and the colour is that of its mirror reflection in daylight. They and ε are means over polarisations. The film is free-standing and has that mean ε, and the sunlight is AM1.5G. The sphere is far smaller than the wavelength, and a value for a range is a mean over photon energy.", "The lowest plasmon is taken as the first energy at which ε₁ rises through zero with an ε₂ under 2, or under 5 if that zero is sharp. The strongest peak of energy loss can lie far higher. Over 8 eV ε₁ often grazes zero, so the plasmon can be many eV wide, and another zero could have counted. Its energy hasn't been tested against measurement."], "values": {"unscreened_plasma_energy_of_free_electrons_eV": 3.18, "least_unscreened_plasma_energy_over_polarisations_eV": 3.03, "polarisation_of_plasmon_and_onset": "none, as they are those of the mean ε", "lowest_plasmon_eV": 16.03, "interband_onset_eV": null, "reflectance_percent": {"450 nm": 53, "550 nm": 61, "633 nm": 68, "650 nm": 69}, "permittivity_at_633_nm": {"ε1": -13, "ε2": 20}, "interband_ε2": {"0.5 eV": 61, "0.75 eV": 64, "1 eV": 54, "1.25 eV": 53, "1.5 eV": 50, "2 eV": 19, "3 eV": 8.9, "5 eV": 8.0}, "plasmonic_quality_−ε1/ε2_at_633_nm": 0.61, "colour_CIELAB": {"L*": 83, "a*": 1, "b*": 8, "C*": 9}, "sunlight_absorbed_by_an_opaque_piece_percent": 35, "daylight_through_a_10_nm_film_percent": 24, "width_of_hyperbolic_range_eV": 0.0, "absorption_of_a_small_sphere_in_water_um2_per_um3": {"400 to 700 nm": 19, "700 to 1350 nm": 2.7}, "mean_interband_ε2_from_800_to_2500_nm": 58}, "structure": {"cell": {"a": 2.97, "c": 17.755}, "sites": [["Ti", "2a", 0, 0, 0], ["Ti", "4f", "1/3", "2/3", 0.1366], ["Si", "2b", 0, 0, 0.25], ["N", "4f", "1/3", "2/3", 0.569]], "relaxed_in": "r²SCAN", "starting_structure": "a calculated one from the Open Quantum Materials Database"}, "ground_state": {"method": "r²SCAN", "program": "dft", "energy_above_hull_meV_per_atom": 42, "magnetic_order": "none"}, "notes_on_the_results": {"notes": ["The free electrons' plasma energy is 3.18 eV (3.3 across c and 3.0 along c). The mean ε₁ first rises through zero at 0.36 eV, but with an ε₂ of 80 that is too damped to count as a plasmon. The lowest zero that is sharp, or has little loss, is the plasmon at 16.03 eV.", "Up to 8 eV, the mean ε₂ of the transitions between bands has local peaks of 68 at 0.6 eV and 11 at 6.6 eV. It is already over 1 at 0.3 eV, the lowest energy that is looked at, so no onset is given. A clear window, in which it stays under 1 just above the plasmon, is looked for only where the plasmon lies under 5 eV.", "Between 0.5 and 5 eV, a small sphere of it in water absorbs with its most prominent peak at 4.08 eV, where its cross-section for each volume is 45 μm² per μm³ and ε is 0.45 + 7.1i for the polarisation that absorbs most. The sphere's plasmon needs ε₁ near −3.5 and a small ε₂.", "From 2.78 eV to 3.80 eV, ε₁ is negative for one polarisation and positive for another, and that is the widest of several such stretches. But to count as hyperbolic it has to be larger in size than ε₂ in both, and no such range is 0.05 eV wide. Within that stretch it comes nearest at 3.12 eV, where ε is −4.9 + 9.4i across c and 3.3 + 7.5i along c."]}, "run_times": {"this_property": ["r²SCAN single point with independent-particle optics (12 atoms, 675 k-points, 75 empty bands): 34 min on 4 vCPUs (AMD EPYC)."]}}